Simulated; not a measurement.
{"formula": "Cu(OH)Cl", "space_group": "P2_1/c", "property": "band gap and magnetic moments under pressure", "method": {"name": "r²SCAN+rVV10, from cells of slightly less and more volume with the shape and atoms relaxed, at 0 K", "program": "dft", "known_error": "In our tests of r²SCAN on nine mostly stiff crystals without moments, the gap's dE/d ln V was on average 1.0 eV from the measured one and its dE/dP 7 meV per GPa, though a soft crystal's error per GPa can be many times that, and those tests say nothing of a magnet's slopes."}, "notes": ["Its molecules, chains or layers are only weakly bound to one another, so the modulus, and any slope per GPa, is rough.", "The remaining notes are on the crystal's structure and ground state.", "Without a U, the gap in r²SCAN+rVV10 of a compound with moments on an open d shell can be several times too narrow.", "r²SCAN+rVV10 can choose the wrong magnetic order, or give one to a crystal that really has none."], "caution": "Some of these results are doubtful; see the notes after them.", "values": {"gap_slope_with_pressure_meV_per_GPa": 9.2, "gap_slope_with_log_volume_eV": -0.46, "least_direct_gap_slope_with_log_volume_eV": -0.68, "log_moment_slope_with_log_volume": 0.1, "hydrostatic_bulk_modulus_GPa": 50.3}, "measured": ["Measured: bulk modulus 49.2 GPa (monoclinic Phase-I, powder, 300 K, high-pressure synchrotron XRD)."], "structure": {"cell": {"a": 6.196, "b": 6.619, "c": 5.525, "beta": 117.81}, "sites": [["Cu", "4e", 0.0294, 0.117, 0.2796], ["O", "4e", 0.1199, 0.6465, 0.9667], ["H", "4e", 0.2976, 0.6612, 0.0635], ["Cl", "4e", 0.3154, 0.0884, 0.1332]], "relaxed_in": "r²SCAN+rVV10", "starting_structure": "a calculated one from the Materials Project"}, "ground_state": {"method": "r²SCAN+rVV10", "program": "dft", "energy_above_hull_meV_per_atom": 0, "band_gap_eV": 0.93, "magnetic_order": "antiferromagnetic"}, "notes_on_the_results": {"notes": ["With 2% less and more volume (steps of 0.02 in ln V), and the shape and atoms relaxed, in the same magnetic order, the pressure changes by +1.08 and −0.93 GPa, which is a bulk modulus of 50.3 GPa. Each 1% of volume changes a by 0.50%, b by 0.25% and c by 0.23%, and the angles too.", "The r²SCAN+rVV10 gap changes by +9 meV when squeezed and by −9 meV when stretched, so dE/d ln V is −0.46 eV and dE/dP is 9.2 meV per GPa.", "The least direct gap changes by +14 meV when squeezed and by −13 meV when stretched, so its dE/d ln V is −0.68 eV and its dE/dP is 13.5 meV per GPa.", "The integral of the spin density's size, which is 0.23 μB per atom, changes by −0.20% when squeezed and by +0.18% when stretched, so d ln m/d ln V is 0.10.", "A slope of under 1 eV in the volume is within the method's error, so even its sign is unsure.", "The remaining notes are on the crystal's structure and ground state.", "Learned potentials relaxed some other structures of this formula and put them higher, and DFT didn't calculate them, so one may still be lower.", "In its magnetic order, a distortion shifts atoms by up to 0.01 Å, which is averaged out in the structure that is given."]}, "run_times": {"this_property": ["r²SCAN+rVV10 relaxation in a fixed cell, 11 runs (32 atoms, 96 k-points, spin-polarised): from 39 s (1 step) to 92 s (5 steps) on 16 vCPUs (AMD EPYC), summing to 11 min.", "r²SCAN+rVV10 single point with band energies, 3 runs (32 atoms, 96 k-points, bands at 74 k-points, spin-polarised): 49 to 55 s each on 16 vCPUs (AMD EPYC), summing to 2.6 min.", "Together these used 3.7 vCPU-hours."]}}